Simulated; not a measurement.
{"formula": "Sc2Hf3Zn2", "space_group": "R3m", "property": "plasma frequency and Fermi velocity", "method": {"name": "r²SCAN", "program": "The DFT code and BoltzTraP2 26.3.1", "known_error": "In our tests on 28 metals, its plasma frequencies missed the measured ones by 13% in the median and were mostly too high, most of all in the magnets Fe and FeSn, at 1.7 and 2.6 times the measured."}, "notes": ["BoltzTraP2 interpolated the bands from 1175 irreducible k-points. The sums over the Fermi surface are at 300 K, without spin–orbit coupling. The plasma frequency is Drude's, unscreened. All electrons are taken to have one mean free path λ, which isn't calculated. Correlations that make electrons heavier are left out."], "values": {"plasma_frequency_eV": 2.06, "rms_fermi_velocity_1e5_m_per_s": 2.63, "resistivity_times_mean_free_path_1e-16_ohm_m2": 32.8, "lowest_plasma_frequency_eV": 1.97, "highest_plasma_frequency_eV": 2.1, "resistivity_times_mean_free_path_along_best_axis_1e-16_ohm_m2": 32.6, "resistivity_times_mean_free_path_along_worst_axis_1e-16_ohm_m2": 33.1}, "structure": {"cell": {"a": 4.814, "c": 21.206}, "sites": [["Sc", "3a", 0, 0, 0], ["Sc", "3a", 0, 0, 0.4293], ["Hf", "3a", 0, 0, 0.1657], ["Hf", "3a", 0, 0, 0.5737], ["Hf", "3a", 0, 0, 0.8399], ["Zn", "3a", 0, 0, 0.2961], ["Zn", "3a", 0, 0, 0.7077]], "relaxed_in": "r²SCAN", "starting_structure": "a calculated one from the Open Quantum Materials Database"}, "ground_state": {"method": "r²SCAN", "program": "dft", "energy_above_hull_meV_per_atom": 92, "magnetic_order": "none"}, "notes_on_the_results": {"notes": ["The plasma frequency is 2.10 eV in the ab plane and 1.97 along c, with a root mean square of 2.06. On their own k-mesh, these sums have 0.47 states per eV and atom at the Fermi level.", "The resistivity times λ is 32.6 × 10⁻¹⁶ Ω m² in the ab plane and 33.1 along c, with a harmonic mean of 32.8."]}, "run_times": {"this_property": ["r²SCAN single point with band energies, 2 runs (7 atoms, 320 k-points): 25 s (bands at 72 k-points) and 37 s (bands at 168 k-points) on 4 vCPUs (Intel Xeon).", "r²SCAN single point with band energies, 5 runs (7 atoms, 320 k-points): from 12 s to 39 s (both of those: bands at 320 k-points) on 16 vCPUs, summing to 1.9 min.", "BoltzTraP2, band interpolation and Boltzmann transport, 4 runs (7 atoms): from 4 s (5 bands, 72 irreducible k-points) to 18 s (6 bands, 1,175 irreducible k-points) on 4 vCPUs (AMD EPYC), summing to 32 s.", "Together these used 36 vCPU-minutes."]}}